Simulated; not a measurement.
{"formula": "La2NiAu2", "space_group": "C2/m", "property": "plasma frequency and Fermi velocity", "method": {"name": "r²SCAN", "program": "The DFT code and BoltzTraP2 26.3.1", "known_error": "In our tests on 28 metals, its plasma frequencies missed the measured ones by 13% in the median and were mostly too high, most of all in the magnets Fe and FeSn, at 1.7 and 2.6 times the measured."}, "notes": ["BoltzTraP2 interpolated the bands from 2017 irreducible k-points. The sums over the Fermi surface are at 300 K, without spin–orbit coupling. The plasma frequency is Drude's, unscreened. All electrons are taken to have one mean free path λ, which isn't calculated. Correlations that make electrons heavier are left out."], "structure": {"cell": {"a": 11.276, "b": 4.038, "c": 11.847, "beta": 116.16}, "sites": [["La", "4i", 0.0543, 0, 0.3571], ["La", "4i", 0.192, 0, 0.1155], ["Ni", "4i", 0.2861, 0, 0.6958], ["Au", "4i", 0.3633, 0, 0.4143], ["Au", "4i", 0.4718, 0, 0.1175]], "relaxed_in": "r²SCAN", "starting_structure": "a calculated one from the Alexandria database"}, "values": {"plasma_frequency_eV": 3.17, "rms_fermi_velocity_1e5_m_per_s": 4.16, "resistivity_times_mean_free_path_1e-16_ohm_m2": 21.5, "lowest_plasma_frequency_eV": 2.65, "highest_plasma_frequency_eV": 3.65, "resistivity_times_mean_free_path_along_best_axis_1e-16_ohm_m2": 16.2, "resistivity_times_mean_free_path_along_worst_axis_1e-16_ohm_m2": 30.5}, "ground_state": {"method": "r²SCAN", "program": "dft", "energy_above_hull_meV_per_atom": 30, "magnetic_order": "none"}, "notes_on_the_results": {"notes": ["The plasma frequency is 3.65 eV along b, 3.13 at 10° from the normal to the ab plane and 2.65 at 10° from a, with a root mean square of 3.17. On their own k-mesh, these sums have 0.54 states per eV and atom at the Fermi level.", "The resistivity times λ is 16.2 × 10⁻¹⁶ Ω m² along b, 22.2 at 3° from [101] and 30.5 at 6° from [10−1], with a harmonic mean of 21.5."]}, "run_times": {"this_property": ["r²SCAN single point with band energies, 8 runs (10 atoms, 200 k-points): from 12 s (bands at 96 k-points) to 45 s (bands at 1,008 k-points) on 16 vCPUs (AMD EPYC), summing to 4.5 min.", "BoltzTraP2, band interpolation and Boltzmann transport, 4 runs (10 atoms, 7 bands): from 2 s (96 irreducible k-points) to 18 s (2,017 irreducible k-points) on 4 vCPUs (AMD EPYC), summing to 28 s.", "Together these used 74 vCPU-minutes."]}}